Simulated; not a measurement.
{"formula": "Cs3Sb2Br9", "space_group": "P-3m1", "property": "relaxed structure and ground state", "method": {"name": "RPBE", "program": "dft", "in_general": "The crystal is relaxed with density functional theory in a plane-wave PAW code, using RPBE, a GGA functional, with spin. DFT starts from a learned potential's guess (PET-MAD or PET-OMat) where that lies near the starting structure, and from the starting structure too where the guess goes far. A few collinear magnetic orders are tried wherever a moment survives, and the relaxation keeps the starting symmetry unless such an order lowers it. All this is at 0 K, for perfectly ordered crystals, without zero-point energy, spin–orbit coupling, a Hubbard U or long-range dispersion forces."}, "structure": {"cell": {"a": 8.513, "c": 10.367}, "sites": [["Cs", "1a", 0, 0, 0], ["Cs", "2d", "1/3", "2/3", 0.3199], ["Sb", "2d", "1/3", "2/3", 0.8219], ["Br", "3e", 0.5, 0, 0], ["Br", "6i", 0.1808, 0.8192, 0.6775]], "relaxed_in": "RPBE", "starting_structure": "a measured one from the Crystallography Open Database", "before_relaxation": {"space_group": "P-3m1", "cell": {"a": 7.93, "c": 9.716}, "sites": [["Cs", "1a", 0, 0, 0], ["Cs", "2d", "1/3", "2/3", 0.315], ["Sb", "2d", "1/3", "2/3", 0.82], ["Br", "3e", 0.5, 0, 0], ["Br", "6i", 0.163, 0.837, 0.655]]}}, "values": {"volume_Å3_per_atom": 46.48, "density_g_per_cm3": 3.47, "formation_energy_eV_per_atom": -1.208, "band_gap_eV": 2.28, "least_direct_gap_eV": 2.28, "magnetic_order": "none"}, "measured": ["Measured at an unlisted temperature: a = 7.930 Å and c = 9.716 Å (Izvestiya Akademii Nauk SSSR, Neorganicheskie Materialy 29, 410, 1993; COD 1537138). The relaxed volume is 23.0% larger. In the measured cell, the relaxed fractional coordinates put every atom within 0.33 Å of its measured place."], "notes_on_the_results": {"notes": ["Relaxed Cs₃Sb₂Br₉: space group P-3m1, 14 atoms in the primitive cell, 46.48 Å³ per atom, 3.47 g/cm³", "Neighbours: Cs1 has 12 Br (6 at 4.26 and 6 at 4.28 Å) [CsBr₁₂ cuboctahedron]. Cs2 has 12 Br (3 at 4.13, 6 at 4.26 and 3 at 4.34 Å) [CsBr₁₂ cuboctahedron]. Sb has 6 Br (3 at 2.70 and 3 at 3.07 Å). Br1 has 2 Sb at 3.07 Å (180° apart) and 4 Cs (2 at 4.13 and 2 at 4.26 Å). Br2 has 1 Sb at 2.70 Å and 4 Cs (2 at 4.26, 1 at 4.28 and 1 at 4.34 Å).", "DFT ends in this structure both from the starting structure and from a learned potential's guess.", "Formation energy: −1.208 eV per atom, from bcc Cs (space group Im-3m), rhombohedral Sb (space group R-3m) and solid Br₂ (space group Cmce).", "Magnetism: no moments survive from a start with parallel spins.", "Band gap (RPBE): 2.28 eV, direct, at Γ. The conduction bands are as low at a point near k = (0, 0.17, 0.33), to within 0.01 eV. Here k is in the reciprocal axes of the conventional cell."]}, "run_times": {"this_calculation": ["RPBE single point, 2 runs (14 atoms, 18 k-points, spin-polarised): 9 s each on 4 vCPUs (AMD EPYC).", "RPBE relaxation, 4 runs (14 atoms, 18 k-points): from 6 s (2 steps) to 50 s (7 steps) on 4 vCPUs, summing to 81 s.", "RPBE relaxation (14 atoms, 72 k-points, 2 steps): 6 s on 16 vCPUs (AMD EPYC).", "RPBE single point with band energies, 2 runs (14 atoms, 18 k-points): 9 s (bands at 17 k-points) and 13 s (bands at 36 k-points) on 4 vCPUs (AMD EPYC).", "Together these used 9.7 vCPU-minutes."]}}